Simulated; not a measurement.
{"formula": "LuCu3Fe4O12", "space_group": "Im-3", "property": "infrared spectrum", "method": {"name": "r²SCAN+U (U = 2.5 eV on Fe), from the harmonic vibrations at Γ and the Born charges, with those charges from Berry phases, and with the electronic permittivity in HSE06", "program": "dft", "known_error": "In our tests of r²SCAN on 200 measured infrared and Raman lines of 41 crystals, half of the frequencies were within 1.6% and nine in ten within 7%, soft ones worst, but no intensity was compared with a measurement; none of those tests was on a magnet."}, "notes": ["In our tests HSE06's electronic permittivity was 5% below the measured one in MnO, and 7 to 25% below PBEsol+U's in four oxides.", "By symmetry, the optical modes are 2Ag + 2Eg + 4Tg, seen in Raman spectra alone; 11Tu, seen in infrared spectra alone; and 2Au + 2Eu, seen in neither.", "Only a few kinds of bond are examined in naming a mode's motion, so it may also stretch others.", "The lines are at their harmonic, transverse frequencies, and a negative one is imaginary. Stability away from Γ wasn't calculated. Intensities are areas, averaged over directions and for a mole of the formula as it's written. A relative one has the largest as 100, and is null where symmetry forbids the line. Only the main shares of the kinetic energy are given.", "The remaining notes are on the crystal's structure and ground state.", "The measured crystal that matches it was made under high pressure, and may be only metastable at normal pressure.", "r²SCAN binds monovalent Cu in oxides too weakly against divalent Cu and the metal, by about 0.1 eV for each Cu atom in our test against measurement. So it makes Cu₂O unstable against CuO and Cu, though the real one is stable.", "In our tests on oxides, the gap in r²SCAN with a U missed measured ones by 0.5 eV on average, and was about as often too wide as too narrow.", "r²SCAN+U can choose the wrong magnetic order, or give one to a crystal that really has none."], "caution": "Some of these results are doubtful; see the notes after them.", "values": {"infrared_active_lines": 11, "strongest_line_cm-1": 504, "its_intensity_km_per_mol": 11721, "total_intensity_km_per_mol": 19387, "highest_polar_longitudinal_frequency_cm-1": 660, "lines": [{"frequency_cm-1": -17, "symmetry": "Tu", "relative_intensity": 5, "raman_active": false, "kinetic_energy": "Lu 66%"}, {"frequency_cm-1": 149, "symmetry": "Tu", "relative_intensity": 1, "raman_active": false, "kinetic_energy": "Cu 57%, O 23%, Fe 19%"}, {"frequency_cm-1": 164, "symmetry": "Eu", "relative_intensity": null, "raman_active": false, "kinetic_energy": "Fe 92%"}, {"frequency_cm-1": 168, "symmetry": "Tu", "relative_intensity": 0, "raman_active": false, "kinetic_energy": "Cu 56%, O 27%"}, {"frequency_cm-1": 204, "symmetry": "Au", "relative_intensity": null, "raman_active": false, "kinetic_energy": "Fe 88%"}, {"frequency_cm-1": 208, "symmetry": "Tg", "relative_intensity": null, "raman_active": true, "kinetic_energy": "O 100%"}, {"frequency_cm-1": 233, "symmetry": "Tu", "relative_intensity": 6, "raman_active": false, "kinetic_energy": "Fe 51%, Cu 41%"}, {"frequency_cm-1": 270, "symmetry": "Tu", "relative_intensity": 27, "raman_active": false, "kinetic_energy": "O 56%, Fe 35%"}, {"frequency_cm-1": 307, "symmetry": "Tu", "relative_intensity": 2, "raman_active": false, "kinetic_energy": "Fe 72%, O 24%"}, {"frequency_cm-1": 328, "symmetry": "Eg", "relative_intensity": null, "raman_active": true, "kinetic_energy": "O 100%"}, {"frequency_cm-1": 333, "symmetry": "Tu", "relative_intensity": 6, "raman_active": false, "kinetic_energy": "Fe 51%, Cu 27%, O 22%"}, {"frequency_cm-1": 418, "symmetry": "Tu", "relative_intensity": 13, "raman_active": false, "kinetic_energy": "O 51%, Cu 35%"}, {"frequency_cm-1": 448, "symmetry": "Tg", "relative_intensity": null, "raman_active": true, "kinetic_energy": "O 100%", "motion": "stretches Fe–O"}, {"frequency_cm-1": 453, "symmetry": "Ag", "relative_intensity": null, "raman_active": true, "kinetic_energy": "O 100%"}, {"frequency_cm-1": 486, "symmetry": "Tg", "relative_intensity": null, "raman_active": true, "kinetic_energy": "O 100%", "motion": "stretches Cu–O and Fe–O"}, {"frequency_cm-1": 504, "symmetry": "Tu", "relative_intensity": 100, "raman_active": false, "kinetic_energy": "O 87%", "motion": "stretches Fe–O"}, {"frequency_cm-1": 506, "symmetry": "Au", "relative_intensity": null, "raman_active": false, "kinetic_energy": "O 88%", "motion": "stretches Fe–O"}, {"frequency_cm-1": 525, "symmetry": "Eu", "relative_intensity": null, "raman_active": false, "kinetic_energy": "O 92%", "motion": "stretches Fe–O"}, {"frequency_cm-1": 572, "symmetry": "Ag", "relative_intensity": null, "raman_active": true, "kinetic_energy": "O 100%", "motion": "stretches Cu–O"}, {"frequency_cm-1": 593, "symmetry": "Tu", "relative_intensity": 4, "raman_active": false, "kinetic_energy": "O 76%, Cu 23%", "motion": "stretches Cu–O"}, {"frequency_cm-1": 599, "symmetry": "Tg", "relative_intensity": null, "raman_active": true, "kinetic_energy": "O 100%", "motion": "stretches Fe–O"}, {"frequency_cm-1": 607, "symmetry": "Eg", "relative_intensity": null, "raman_active": true, "kinetic_energy": "O 100%", "motion": "stretches Cu–O"}, {"frequency_cm-1": 614, "symmetry": "Tu", "relative_intensity": 0, "raman_active": false, "kinetic_energy": "O 89%", "motion": "stretches Cu–O and Fe–O"}]}, "structure": {"cell": {"a": 7.351}, "sites": [["Lu", "2a", 0, 0, 0], ["Cu", "6b", 0, 0.5, 0.5], ["Fe", "8c", 0.25, 0.25, 0.25], ["O", "24g", 0, 0.1642, 0.3074]], "relaxed_in": "r²SCAN+U (U = 2.5 eV on Fe)", "starting_structure": "a measured one from the Crystallography Open Database"}, "ground_state": {"method": "r²SCAN+U", "program": "dft", "energy_above_hull_meV_per_atom": 43, "magnetic_order": "antiferromagnetic"}, "notes_on_the_results": {"notes": ["The Born charges, as means over directions and each element's atoms, are 4.24 for Lu, 2.00 for Cu, 4.56 for Fe and −2.37 for O. A line's dipole needn't follow from the mean Born charges, since their principal values run from 1.21 to 3.34 for Cu and from −3.07 to −1.21 for O.", "The lowest vibration at Γ, at 17i cm⁻¹, is too near zero to tell whether the crystal would distort."]}, "run_times": {"this_property": ["r²SCAN+U finite-difference Γ-point phonons with their ground state (40 atoms, 54 k-points, spin-polarised): 8.4 min on 16 vCPUs (AMD EPYC).", "r²SCAN+U finite-difference Γ-point phonons with their ground state (40 atoms, 250 k-points, spin-polarised): 18 min on 32 vCPUs (AMD EPYC).", "r²SCAN+U single point with Berry-phase polarisation, 9 runs (40 atoms, 5×5×5 k-mesh, spin-polarised): 19 s to 3.0 min each on 16 vCPUs (AMD EPYC), summing to 18 min.", "HSE06 single point (40 atoms, 3×3×3 k-mesh, spin-polarised): 1.8 min on 16 vCPUs (AMD EPYC).", "HSE06 DFPT permittivity and Born charges with their ground state (40 atoms, 3×3×3 k-mesh, further k-points of its own for the field's response, spin-polarised): 16 min on 32 vCPUs (AMD EPYC).", "Together these used 26 vCPU-hours."]}}